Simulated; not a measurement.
{"formula": "Sr2Co2GaC", "space_group": "Immm", "property": "magnetic ground state among collinear orders", "method": {"name": "r²SCAN", "program": "dft", "known_error": "On metals of V to Ni other than oxides and halides in our tests, it told rightly whether a magnet has a net moment or is an antiferromagnet in 82 of 96, made strong magnets' net moments 14% too large on average, and gave moments to 13 of 22 that have no magnetic order. Its competing phases and elements may have used any of our builds. Put on one zero, their energies agreed within 0.13 meV per atom in nine of ten, but about one magnetic run in fifty ended in another state."}, "notes": ["The moments are spins alone, and a site's is that within a sphere whose radius is about 0.4 of its atom's shortest bond.", "r²SCAN puts the magnetic metals Cr, Fe and Co too low in energy beside many of their compounds, so one that has been made can seem unstable, most of all where that element is among its competing phases.", "Plain r²SCAN's moments in the antiferromagnetic metals that we tested were about right where the measured ones are large, but 1 to 2 μB too high where those are about 2 μB or less. Plain r²SCAN also gives moments, small or large, to many metals that have no magnetic order."], "caution": "Some of these results are doubtful; see the notes after them.", "values": {"magnetic_order": "antiferromagnetic", "kind_of_order_is_decided_in_this_method": true, "net_moment_μB_per_formula_unit": 0.0, "site_moments_μB": {"Co": [1.12, -1.12]}, "list_of_orders": [{"order": "the ground state's order (spins opposed in none of the Co–Co pairs at 2.52 Å, all at 3.57 Å and half at 5.19 Å)", "energy_meV_per_magnetic_atom": -105}, {"order": "spins opposed in all of the Co–Co pairs at 2.52 Å, all at 3.57 Å and all at 5.19 Å", "energy_meV_per_magnetic_atom": -39}, {"order": "spins opposed in all of the Co–Co pairs at 2.52 Å, all at 3.57 Å and none at 5.19 Å", "energy_meV_per_magnetic_atom": -33}, {"order": "no moments", "energy_meV_per_magnetic_atom": 0}]}, "structure": {"cell": {"a": 4.164, "b": 6.083, "c": 9.455}, "sites": [["Sr", "4i", 0, 0, 0.3123], ["Co", "4g", 0, 0.2068, 0], ["Ga", "2b", 0, 0.5, 0.5], ["C", "2d", 0.5, 0, 0.5]], "relaxed_in": "r²SCAN", "starting_structure": "a calculated one, made by putting other elements into a structure from the Materials Project or the Crystallography Open Database and relaxing it with the learned potential PET-OMat"}, "ground_state": {"method": "r²SCAN", "program": "dft", "energy_above_hull_meV_per_atom": 93}, "notes_on_the_results": {"notes": ["By their coarse meshes of k-points, the list's energies can be several meV off.", "Spins are parallel out to 2.52 Å, and opposed in all of the Co–Co pairs at 3.57 Å and in all at 4.16 Å. The spins form (110) layers 1.4 to 2.0 Å apart, two up and two down.", "This is the lowest state found from 19 collinear starts. The list's distances and energies, per Co, are from rougher runs with fewer k-points, on one structure close to the final one. With the two compared states relaxed and with the full k-points, this state lies 78 meV per Co below the state without moments."]}}